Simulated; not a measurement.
{"formula": "Ba3Ga2Se6", "space_group": "C2/c", "property": "lattice thermal conductivity", "of": {"temperature_K": 600}, "method": {"name": "the phonons' Boltzmann equation by relaxation times, with three-phonon and isotope scattering, and wave-like tunnelling between branches, on forces from r²SCAN+rVV10", "program": "The DFT code and phono3py 4.13, with our own scripts for the force constants", "known_error": "In our tests near 300 K, some in PBEsol, crystals that were too anharmonic for this method or had imaginary modes came out at 0.3 to 4 times the measured value."}, "notes": ["The crystal is taken as perfectly ordered, and any mixing of its elements on one kind of site, as in a solid solution, would usually lower the conductivity, and greatly if their masses differ widely.", "An element's sites are numbered in the order in which the structure lists them.", "Wavevectors q are in the reciprocal axes of the conventional cell.", "The remaining notes are on the crystal's structure and ground state.", "The gap in r²SCAN+rVV10 is typically 20 to 30% too narrow, by our tests."], "caution": "Some of these results are doubtful; see the notes after them.", "structure": {"cell": {"a": 9.421, "b": 14.909, "c": 9.4, "beta": 91.62}, "sites": [["Ba", "4e", 0, 0.0368, 0.25], ["Ba", "8f", 0.0918, 0.3594, 0.0126], ["Ga", "8f", 0.1829, 0.1608, 0.5669], ["Se", "8f", 0.0659, 0.1397, 0.9557], ["Se", "8f", 0.178, 0.4559, 0.3309], ["Se", "8f", 0.2242, 0.3075, 0.6732]], "relaxed_in": "r²SCAN+rVV10", "starting_structure": "a guess, made by putting other elements into another crystal's structure, and relaxing or resizing it with learned potentials"}, "values": {"conductivity_W_per_m_K": null}, "ground_state": {"method": "r²SCAN+rVV10", "program": "dft", "energy_above_hull_meV_per_atom": 10, "magnetic_order": "none"}, "notes_on_the_results": {"notes": ["The conductivity isn't settled, since the fitted force constants give imaginary phonons, among them one of 4i cm⁻¹ at q = (0, 5/6, 0) (in the Brillouin zone of C2/c), with 58% of its kinetic energy on Ba (56% on Ba2) and 37% on Se (20% on Se2 and 14% on Se3), which may be the fit's error or a real instability.", "With the imaginary modes simply left out, phono3py gives 0.43 W/(m K) at 600 K, as a mean over directions, with principal values from 0.38 to 0.49. That is by relaxation times and tunnelling, and without four-phonon scattering. It may be far off, and counts as no value. In our test in DFT, five real crystals with modes of up to 110i cm⁻¹ came out at 0.3 to 1.9 times their measured conductivities.", "Its harmonic spectrum, by frozen waves, leaves it unsettled whether any mode is imaginary. The lowest came out at 5i cm⁻¹ at q = (0, 4/5, 0)."]}, "run_times": {"this_property": ["Drawing of randomly displaced supercells: 2 s on 4 vCPUs (AMD EPYC).", "r²SCAN+rVV10 single point, 74 runs: from 12 s (88 atoms, 2 k-points) to 1.8 min (110 atoms, 2×2×2 k-mesh) on 16 vCPUs, summing to 50 min.", "r²SCAN DFPT permittivity and Born charges with their ground state (22 atoms, 3×3×3 k-mesh, further k-points of its own for the field's response): 64 s on 16 vCPUs (Intel Xeon).", "phono3py, harmonic phonons, after a fit of force constants to given forces (22 atoms, 294 q-points): 2.3 min on 16 vCPUs (Intel Xeon).", "phono3py, phonon Boltzmann transport by relaxation times with three-phonon scattering, after a fit of force constants to given forces (22 atoms, 294 q-points): 8.2 min on 16 vCPUs (AMD EPYC).", "Together these used 16 vCPU-hours."]}}